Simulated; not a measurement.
{"formula": "BaPd", "space_group": "Cmcm", "property": "electric field gradients and quadrupole couplings", "method": {"name": "r²SCAN", "program": "dft", "known_error": "In our tests on 74 crystals, 83 quadrupole couplings of various elements lay typically 10% from the measured ones, and within 25% four times in five, though small ones can be far off."}, "notes": ["The gradients are for atoms at rest. Vzz is the tensor's principal value of largest size. A coupling is the size of eQVzz/h, for the isotope's tabulated quadrupole moment Q (Stone, IAEA, INDC(NDS)-0833, 2021).", "The remaining notes are on the crystal's structure and ground state.", "A real form can lie above another if it is made at high pressure or temperature. DFT can also misrank two forms, as r²SCAN puts rutile above anatase, and hcp Co above bcc."], "caution": "The crystal's structure or ground state is in some doubt; see the notes after the results.", "values": {"sites": {"Ba": {"Vzz_1e21_V_per_m2": -4.39, "asymmetry": 0.11, "Vzz_axis": "along a", "isotope": "137Ba", "quadrupole_coupling_size_MHz": 25.0, "highest_NQR_line_MHz": 12.5}, "Pd": {"Vzz_1e21_V_per_m2": null}}}, "structure": {"cell": {"a": 4.426, "b": 11.828, "c": 4.68}, "sites": [["Ba", "4c", 0, 0.1376, 0.25], ["Pd", "4c", 0, 0.431, 0.25]], "relaxed_in": "r²SCAN", "starting_structure": "a calculated one from the Materials Project"}, "ground_state": {"method": "r²SCAN", "program": "dft", "energy_above_hull_meV_per_atom": 9, "magnetic_order": "none"}, "notes_on_the_results": {"notes": ["In 10²¹ V/m², Vzz comes out as +7.46 (asymmetry 0.53) at Pd. That isn't given as a value, since it's what is left of large parts that cancel, on which our codes have disagreed.", "The remaining notes are on the crystal's structure and ground state.", "The crystal lies 9 meV per atom above another structure of this formula, one from the Materials Project in space group P6_3/mmc."]}, "run_times": {"this_property": ["r²SCAN single point with electric field gradients, 2 runs (4 atoms): 8 s (3,234 k-points) and 29 s (8,400 k-points) on 16 vCPUs (AMD EPYC)."]}}